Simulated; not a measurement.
{"formula": "Pd3Sn4", "space_group": "C2/m", "property": "surface energy and work function", "of": {"face": "(1 0 0)", "terminations": ["Sn, with Pd at 0.86 Å beneath it as cut", "Sn, with Pd at 0.54 Å beneath it as cut"]}, "method": {"name": "r²SCAN on a slab", "program": "dft", "known_error": "In our r²SCAN tests, work functions were 0.2 eV too low on average and up to 0.7 (37 faces of 16 crystals), and five elements' mean surface energies within 21% of measurement; compounds' are untested."}, "notes": ["The surface stress is rough: in our test on one face of a metal, it went from 0.8 to 1.9 N/m with the mesh and the thickness.", "The cut breaks 17.1 Pd–Sn (2.66 to 2.92 Å), 8.6 Sn–Sn (3.44 Å) and 4.3 Pd–Pd (2.91 Å) bonds per nm², for the two new faces together.", "The slab's two sides differ, so its energy and stress are their means, and any pair of numbers is in the order of the terminations.", "The slab is bare and stoichiometric. A learned potential (PET-OMat) chose its cut and starting positions, from which r²SCAN relaxed it, with its middle held. A reconstruction may have been missed, and no other thickness was tried.", "The values leave out spin–orbit coupling."], "structure": {"cell": {"a": 12.745, "b": 4.234, "c": 5.51, "beta": 104.17}, "sites": [["Pd", "2a", 0, 0, 0], ["Pd", "4i", 0.2175, 0, 0.3261], ["Sn", "4i", 0.1737, 0, 0.8134], ["Sn", "4i", 0.4302, 0, 0.6778]], "relaxed_in": "r²SCAN", "starting_structure": "a calculated one from the Alexandria database", "slab": {"atoms": 21, "thickness_A": 18.5, "surface_cell": {"a": 4.23, "b": 5.51, "gamma": 90.0}}}, "values": {"mean_surface_energy_J_per_m2": 0.93, "work_function_eV": [4.36, 4.31], "mean_tensile_surface_stress_averaged_over_directions_N_per_m": 0.2, "outer_atoms_move_out_from_slab_middle_A": [{"Sn": -0.1}, {"Sn": -0.1}]}, "ground_state": {"method": "r²SCAN", "program": "dft", "energy_above_hull_meV_per_atom": 8, "magnetic_order": "none"}, "notes_on_the_results": {"notes": ["Another cut of this face gives 0.97 J/m², as the mean of its two sides."]}, "run_times": {"this_property": ["The learned potential PET-OMat, first guess at the structure, which DFT may not use (7 atoms): 9 s on 4 vCPUs (AMD EPYC).", "The learned potential PET-OMat, screening and relaxations of candidate slabs, 3 runs (at most 112 atoms): from 32 s (1 face) to 3.6 min (15 faces) on 16 vCPUs, summing to 4.8 min.", "r²SCAN relaxation in a fixed cell, 4 runs (cell with vacuum, 5 steps): from 65 s (35 atoms, 21 k-points) to 3.5 min (42 atoms, 35 k-points) on 16 vCPUs (Intel Xeon), summing to 7.3 min.", "r²SCAN single point, 8 runs: from 28 s (7 atoms, 13×13×13 k-mesh) to 2.9 min (42 atoms, 70 k-points, cell with vacuum) on 16 vCPUs (Intel Xeon), summing to 10 min.", "Together these used 6.0 vCPU-hours.", "These runs were for 4 cuts of its faces together."]}}